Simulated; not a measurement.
{"formula": "CaAgGa6", "space_group": "P4/mmm", "property": "orbital make-up of the electronic states", "method": {"name": "r²SCAN, with Löwdin's projections of the states", "program": "our DFT code", "known_error": "In our tests on 61 crystals, our DFT code and VASP agreed within 0.05 eV on a centre and 1 point on a share nine times in ten, but another choice of orbitals often changes a share by 10 to 60% of itself, and typically moves a centre by 0.1 eV, or by 0.3 for an early metal's d and 0.7 for a metal's p."}, "notes": ["Our DFT code projects the states on free atoms' orbitals, made orthogonal by Löwdin's method, and our own script averages over energy, so counts and shares are approximate.", "A shell's centre is the mean energy of the middle 80% of its filled states, over all its element's atoms, and its marks are the means around their 10% and 90% points. Its count includes its share of the bonds, so a formally empty shell has one too.", "Energies are from the Fermi level, and states are counted down to −12 eV, or −17 for Ga 4s and Ga 4p. A shell may have gaps between its marks, so its centre is a mean and needn't be a level. Weight in a distant band can pull a mark far out, and the centre too.", "Densities of states are of both spins, and are converged to about 5%, except beside narrow peaks and in dips. Those at the Fermi level are averaged over about 0.1 eV, so beside a steep edge they take in its tail.", "The rest of the states lies in shells that aren't named, such as most elements' outer s, or in no orbital, as between the atoms. Most metals' empty p shells aren't projected on, so their neighbours' counts and shares take in part of that weight.", "The empty d shell of Ca is projected on for the shares, and not for the counts.", "The d shell of Ca is wide enough to take in part of the neighbours' states, so its weight at the Fermi level can be too high."], "values": {"filled_shells": {"Ag 4d": {"electrons_per_atom": 9.6, "centre_eV": -6.0, "lower_mark_eV": -7.0, "upper_mark_eV": -4.6}, "Ga 4s": {"electrons_per_atom": 1.1, "centre_eV": -6.62, "lower_mark_eV": -9.9, "upper_mark_eV": -2.0}, "Ga 4p": {"electrons_per_atom": 2.2, "centre_eV": -3.57, "lower_mark_eV": -8.3, "upper_mark_eV": -0.8}}, "states_at_the_fermi_level_per_eV_per_atom": 0.26, "mean_states_per_eV_per_atom_in_ranges_from_the_fermi_level": {"−1.5 to 0 eV": 0.32, "−0.3 to 0 eV": 0.25, "0 to 0.3 eV": 0.28, "0 to 1.5 eV": 0.29}, "shares_at_the_fermi_level_percent": {"Ga 4p": 64, "Ga 4s": 17, "Ca 3d": 13, "Ag 4d": 2, "the rest": 4}, "states_at_the_fermi_level_per_eV_per_atom_of_its_element": {"Ca 3d": 0.26, "Ag 4d": 0.037, "Ga 4s": 0.061, "Ga 4p": 0.22}}, "structure": {"cell": {"a": 4.498, "c": 7.778}, "sites": [["Ca", "1a", 0, 0, 0], ["Ag", "1b", 0, 0, 0.5], ["Ga", "2h", 0.5, 0.5, 0.1568], ["Ga", "4i", 0, 0.5, 0.3229]], "relaxed_in": "r²SCAN", "starting_structure": "a calculated one from the Alexandria database"}, "ground_state": {"method": "r²SCAN", "program": "our DFT code", "energy_above_hull_meV_per_atom": 20, "magnetic_order": "none"}, "notes_on_the_results": {"notes": ["Within 1.5 eV of the Fermi level the density of states, per eV and atom and averaged over about 0.1 eV, is highest (0.44) at the upper end of that range. Within 1.5 eV of the Fermi level it is lowest (0.19) at +0.50 eV."]}, "run_times": {"this_property": ["Our DFT code, r²SCAN single point with density of states, 2 runs (8 atoms, 320 k-points, 2,025-point k-mesh for the density of states): 12 to 13 s each on 16 vCPUs (AMD EPYC).", "Of these, the runs added for the analysis of the shells (methods run: r²SCAN) used 3.5 vCPU-minutes.", "Of these, the runs added for the analysis of the Fermi level (methods run: r²SCAN) used 3.2 vCPU-minutes.", "A calculation may also rest on runs that weren't added for it."]}}